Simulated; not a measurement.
{"formula": "AlSb", "space_group": "F-43m", "property": "the optical frequencies, with the atoms that move in each", "method": {"name": "lattice dynamics at Γ, starting from the crystal as relaxed in revPBE", "program": "our DFT code", "run_in": "revPBE", "as_run": ["Our DFT code calculated the vibrations at Γ by perturbation theory in revPBE, for the relaxed crystal."], "in_general": "The harmonic frequencies at the zone centre of the primitive cell are calculated in the ground state's own method and magnetic order, for a metal or an insulator. They leave out the longitudinal shift, anharmonicity and the rest of the zone, so they can't show that a crystal is stable. Against 15 or more crystals' measurements, r²SCAN's and HSE06's highest frequency was typically 2 or 3% off, more if soft. Our DFT code gives the force constants, or VASP the forces on displaced atoms, from which our own scripts take them. The scripts impose the crystal's symmetry and the acoustic sum rule, and find the modes."}, "notes": ["Our DFT code calculated the vibrations at Γ by perturbation theory in revPBE, for the relaxed crystal."], "values": {"lowest_optical_vibration_at_Γ_in_cm⁻¹": 300, "highest_vibration_at_Γ_without_the_longitudinal_shift_in_cm⁻¹": 300}, "structure": {"cell": {"a": 6.263}, "sites": [["Al", "4a", 0, 0, 0], ["Sb", "4c", 0.25, 0.25, 0.25]], "relaxed_in": "revPBE", "starting_structure": "a measured one from the Crystallography Open Database"}, "notes_on_the_results": {"notes": ["Optical vibrations at Γ in cm⁻¹: 300 (×3). Its kinetic energy is 82% Al and 18% Sb. In a polar crystal these are the transverse frequencies.", "Each element's frequency in cm⁻¹, if one of its atoms moved in every primitive cell, all in step, with the other atoms held, as a root mean square over sites and directions: Al 271 and Sb 128. The root mean square of all the frequencies at Γ, with the three acoustic ones as zero, is 212 cm⁻¹."]}, "run_times": {"this_calculation": ["Our DFT code, revPBE DFPT Γ-point phonons with their ground state (2 atoms, 7×7×7 k-mesh): 3 s on 4 vCPUs (Intel Xeon)."]}}